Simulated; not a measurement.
{"formula": "MgOs2O6", "space_group": "P4_2/mnm", "property": "Mössbauer parameters", "of": {"nucleus": "189Os"}, "method": {"name": "r²SCAN", "program": "dft", "known_error": "These runs use the DFT code's usual PAW data, as the ground state did."}, "notes": ["The parameters are for atoms at rest. Velocities are for the γ ray of 36.2 keV. The coupling is eQVzz, for the ground level's tabulated quadrupole moment Q of +860 mb (Stone, IAEA, INDC(NDS)-0833, 2021).", "The hyperfine field rests on the calculated magnetic order, leaves out its orbital and dipolar parts, which can be as large, and isn't given as a value. It has hardly been tested at this nucleus, and may be several times off.", "The isomer shift is against a source of ¹⁸⁹Ir, from the density at the nucleus by a straight line that is fitted to the measured shifts of 5 sites. So few sites, none of them in an alloy, make the known error itself unsure, and three of them are complex ions, which we calculated in salts of our own choice. We haven't compared this nucleus's calculated couplings with measured ones.", "Spin–orbit coupling is left out, which can move the gradients at and beside Os. In our tests it moved some heavy elements' by next to nothing, and Bi's in Bi₂Se₃ by over half.", "The gradients are those of the magnetic state, whose order, uneven filling of the orbitals or slight distortion can give a site a gradient or an asymmetry that the structure's symmetry forbids.", "The gradient at Os depends on how its open d shell is filled, which spin–orbit coupling, left out here, can change. In our tests on four salts of Fe with nearly degenerate d orbitals, the splittings were mostly 1.6 to 3 times too large.", "Where the asymmetry is near 1, the signs and Vzz's axis say little.", "The remaining notes are on the crystal's structure and ground state.", "The ground state's two gaps alone don't show whether spin–orbit coupling has inverted the bands.", "With spin–orbit coupling a gap in r²SCAN is usually too narrow, unless the bands are inverted, so it needn't be nearer the real one than the gap without.", "The magnetic orders were compared without spin–orbit coupling, which is strong on Os, and can change which is lowest.", "r²SCAN can choose the wrong magnetic order, or give one to a crystal that really has none."], "caution": "The crystal's structure or ground state is in some doubt; see the notes after the results.", "structure": {"cell": {"a": 4.61, "c": 9.151}, "sites": [["Mg", "2a", 0, 0, 0], ["Os", "4e", 0, 0, 0.3294], ["O", "4f", 0.3181, 0.3181, 0], ["O", "8j", 0.2985, 0.2985, 0.3249]], "relaxed_in": "r²SCAN", "starting_structure": "a guess, made by putting other elements into another crystal's structure, and relaxing or resizing it with learned potentials"}, "values": {"sites": {"Os": {"isomer_shift_mm_per_s": -0.04, "quadrupole_coupling_mm_per_s": 5.46, "Vzz_1e21_V_per_m2": 7.67, "asymmetry": 0.83, "Vzz_axis": "at right angles to c", "contact_hyperfine_field_T": null}}}, "ground_state": {"method": "r²SCAN", "program": "dft", "energy_above_hull_meV_per_atom": 0, "magnetic_order": "antiferromagnetic"}, "notes_on_the_results": {"notes": ["At Os the calculation gives a contact hyperfine field of size 102.2 T.", "By Löwdin's projections in the DFT code, Os's d orbitals hold 5.74 electrons, and dxy + dx²−y² − (dxz + dyz)/2 − dz² is −0.02, with z along the axis of Vzz. These counts move charge from anions to cations, so they compare only between sites with like neighbours, and to about 0.03 electron. A positive imbalance makes Vzz more positive, but uneven p orbitals, which aren't counted, often outweigh it.", "The remaining notes are on the crystal's structure and ground state.", "Without a U, the gap in r²SCAN of a compound with moments on an open d shell can be several times too narrow."]}, "run_times": {"this_property": ["r²SCAN single point with electric field gradients (18 atoms, 192 k-points, spin-polarised): 54 s on 4 vCPUs (Intel Xeon).", "r²SCAN single point (18 atoms, 192 k-points, spin-polarised): 1.9 min on 4 vCPUs (Intel Xeon).", "Together these used 11 vCPU-minutes."]}}